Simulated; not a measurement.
{"formula": "BaN", "space_group": "C2/m", "property": "a calculation that gave no result", "of": {"calculation": "magnetocrystalline anisotropy", "settings": {"functional": "r2SCAN", "self-consistent": false}}, "method": {"name": "magnetocrystalline anisotropy, for the crystal as relaxed in r²SCAN+rVV10", "program": "dft"}, "caution": "The crystal's structure or ground state is in some doubt; see the notes after the results.", "structure": {"cell": {"a": 7.99, "b": 4.017, "c": 8.07, "beta": 114.69}, "sites": [["Ba", "4i", 0.2268, 0, 0.2018], ["N", "4i", 0.4481, 0, 0.045]], "relaxed_in": "r²SCAN+rVV10", "starting_structure": "a calculated one from the Alexandria database"}, "ground_state": {"method": "r²SCAN+rVV10", "program": "dft", "energy_above_hull_meV_per_atom": 63, "magnetic_order": "ferromagnetic", "kind_of_order_is_decided_in_this_method": false}, "notes_on_the_results": {"notes": ["The anisotropy is not settled, since the spins' response to spin–orbit coupling could not be solved.", "The remaining notes are on the crystal's structure and ground state.", "The crystal's relaxation began in space group P-1 with 4 atoms in the primitive cell, and ended within 0.03 Å of the higher symmetry of space group C2/m.", "Another structure of this formula, one built by analogy with a form of SrN, in space group C2/m too but with its atoms arranged differently, lies 41 meV per atom below the crystal.", "The magnetic order is undecided, since no order with opposed spins was tried. DFT often gives a metal weak moments that the real one lacks, so this one's may not be real."]}, "run_times": {"this_calculation": ["r²SCAN single point with force-theorem magnetic anisotropy, stopped by an error (4 atoms, 405 k-points, spin-polarised): 60 s on 16 vCPUs (AMD EPYC)."]}}